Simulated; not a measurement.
{"formula": "BS", "space_group": "P-3m1", "property": "large polarons", "method": {"name": "r²SCAN+rVV10, by Fröhlich's model and Feynman's solution of it, from the band masses, the Born charges and the vibrations at Γ, with the response to a field in r²SCAN", "program": "dft", "known_error": "In our tests on six simple semiconductors and halides, the electrons' coupling lay within 20% of the value that follows from measurements in five (listed by Devreese, arXiv:cond-mat/0004497) and was half of it in CuCl (whose measured phonon we took from memory), and holes, edges of d or f bands and compounds of Pb, Bi or Po weren't tested."}, "notes": ["Masses are in electron masses, at the polar phonons' energy from each band edge, and α is the Fröhlich coupling. The model leaves out short-range forces, which can trap a carrier whatever its α.", "Here k is in the reciprocal vectors of the cell that is given.", "The remaining notes are on the crystal's structure and ground state.", "The gap in r²SCAN+rVV10 is typically 20 to 30% too narrow, by our tests."], "structure": {"cell": {"a": 3.051, "c": 6.908}, "sites": [["B", "2c", 0, 0, 0.1229], ["S", "2d", "1/3", "2/3", 0.2437]], "relaxed_in": "r²SCAN+rVV10", "starting_structure": "a calculated one from the Alexandria database"}, "values": {"electron_frohlich_coupling": 0.114, "electron_polaron_binding_meV": 9.7, "electron_polaron_mass_m_e": 0.46, "hole_frohlich_coupling": 0.151, "hole_polaron_binding_meV": 13, "hole_polaron_mass_m_e": 0.65, "mean_longitudinal_polar_phonon_meV": 84}, "ground_state": {"method": "r²SCAN+rVV10", "program": "dft", "energy_above_hull_meV_per_atom": 0, "magnetic_order": "none"}, "notes_on_the_results": {"notes": ["ε∞ is 5.79 and ε₀ is 6.28, and 1/ε∞ − 1/ε₀, as a mean over directions, is 0.0122. The longitudinal polar modes that screen most lie at about 84 meV.", "Electrons, at a point near k = (0.33, 0, 0.13): the conductivity mass is 0.44, and α uses ⟨√m⟩² = 0.56. Summed over the polar modes, α is 0.11, and with a mean phonon of 84 meV the length √(ħ/2mω) is 9.0 Å. The polaron is bound by 9.7 meV, and its mass is 0.46. With the band's anisotropy, the coupling is taken to add to the polaron's mass as α = 0.15 would in a round band. By direction and band, the masses run from about 0.21 to 1.9 or more, so one mass stands for them only roughly.", "Holes, at A: the conductivity mass is 0.63, and α uses ⟨√m⟩² = 0.84. Summed over the polar modes, α is 0.15, and with a mean phonon of 84 meV the length √(ħ/2mω) is 7.3 Å. The polaron is bound by 12.8 meV, and its mass is 0.65. With the band's anisotropy, the coupling is taken to add to the polaron's mass as α = 0.20 would in a round band. By direction and band, the masses run from about 0.25 to 1.9 or more, so one mass stands for them only roughly."]}, "run_times": {"this_property": ["r²SCAN+rVV10 finite-difference Γ-point phonons with their ground state (4 atoms, 243 k-points): 15 s on 4 vCPUs (Intel Xeon).", "r²SCAN DFPT permittivity and Born charges with their ground state (4 atoms, 243 k-points, further k-points of its own for the field's response): 14 s on 4 vCPUs (Intel Xeon).", "r²SCAN+rVV10 single point with band energies, 3 runs (4 atoms, 243 k-points): from 3 s (bands at 1 k-point) to 5 s (bands at 197 k-points) on 4 vCPUs (Intel Xeon), summing to 12 s.", "Together these used 2.7 vCPU-minutes."]}}